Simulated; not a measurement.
{"property": "adsorption energy", "adsorbate": "EtCOOH", "adsorbate_name": "propionic acid", "adsorbate_formula": "C3H6O2", "surface": "Mo(110), with half a layer of O in threefold hollows (2×1)", "series": ["Adsorption of the carboxylic acids, RCOOH, on Mo(110), with half a layer of O in threefold hollows (2×1), changing the group R", "Adsorption of ethyl compounds, EtX, on Mo(110), with half a layer of O in threefold hollows (2×1), changing the head group X", "Adsorption of EtCOOH on metals with adsorbed O, changing the metal, with its usual cover of O", "Adsorption of EtCOOH on the metals, nitrides and oxides that meet in selective deposition, changing the surface"], "definition": "The energy of the slab with one adsorbate, less those of the relaxed clean slab and the free adsorbate, so that a negative one means binding. It has no zero-point, thermal or spin–orbit term.", "method": "Plane-wave PAW DFT, with a dipole correction and Gaussian smearing of 0.2 eV, extrapolated to none. r²SCAN+rVV10 relaxed the slabs at a cutoff of 570 eV with a Γ-centred 3×3 mesh. rev-vdW-DF2 and vdW-DF2 each relaxed the lowest structure and its references again, with no search of its own (so a looser form may be lower in it) and with the slab scaled to its own lattice, at 510 eV (570 for vdW-DF2). The free adsorbate is in a box, at Γ with 0.01 eV of smearing, relaxed from a conformer that the learned potential OrbMol chose. The DFT code's cutoffs are the middle of a smooth edge, and its single points have its search for lower electronic states. The slab's runs have no spin.", "slab": "The slab was cut from the bulk crystal, with 4 atomic layers. The lowest 2 are held at the bulk's places. Its cell has 64 Mo and 8 O, and one adsorbate on one side, which is 0.89 per nm².", "search": "The learned potential PET-MAD with D3 and another learned potential proposed poses from 240 starts and 48 further moves. DFT took a few steps in 10 trials, and went on to relax 4. The search was for the whole molecule, and didn't look for its reactions, whose products may lie much lower. Starts were put in contact, so a barrier may lie between the gas and a structure here.", "known_errors": "This sort of face wasn't checked against measurements. On others r²SCAN+rVV10 mostly bound small adsorbates too strongly, with mean errors of 23% for atoms, radicals and CO on bare metals, 31% for other molecules there and 41% on bare conducting compounds. Against the RPA on its own structures, on Cu, Ru, Mo and TiN, r²SCAN+rVV10 bound molecules more strongly by 0.42 eV on average (44%, in 38 cases), and atoms and radicals by 0.45 eV (12%, in 17). rev-vdW-DF2 did so by 21% and 13%. In 70 random cases, two searches that were at least as thorough as this one differed by over 0.05 eV in five (by up to 1.2 eV, or about 50%), and in a sixth only one of them found a minimum with the molecule whole. So a lower structure is missed in a few per cent or more. In 25 cases, 1.3 to 2 times the area moved the energy by 0.02 eV on average (1%), and 0.19 at most. On ten metallic faces two more held layers moved CO's and O's energies by 0.06 eV on average (2%), and by 0.13 at most.", "notes": ["The pattern of O is borrowed from W(110)."], "adsorption_energy_eV": {"r²SCAN+rVV10": -1.54, "rev-vdW-DF2": -1.35, "vdW-DF2": -1.06}, "agreement": "The 3 functionals agree on the sign. They span 0.48 eV, or 31% of r²SCAN+rVV10's value.", "log10_of_the_desorption_rate_per_s": {"about": "Only an estimate, which takes the binding energy for the barrier. Its prefactor of 1e16 per second is assumed, and could be off by two or three powers of ten. Each 0.1 eV of error in the energy is about another, and r²SCAN+rVV10 mostly binds too strongly, so the true rate is probably higher, and may lie outside the range. A reaction may come first.", "150 °C": {"r²SCAN+rVV10": -2, "range_over_the_functionals": [-2, 3]}, "300 °C": {"r²SCAN+rVV10": 2, "range_over_the_functionals": [2, 7]}}, "in_r²SCAN+rVV10": {"geometry": {"about": "A bond here is a distance within 0.4 Å of the sum of two covalent radii, or 0.3 Å with H.", "binding": "1 of its O is bonded to 2 Mo of the surface. It donates 1 hydrogen bond.", "bonds_to_the_surface": {"adsorbate O (which had bonds to 1 C) to surface Mo (which had 1 O among its neighbours)": {"ang": [2.18], "bond_index_ICOBI": [0.27]}, "adsorbate O (which had bonds to 1 C) to surface Mo (which had 2 O among its neighbours)": {"ang": [2.31], "bond_index_ICOBI": [0.17]}}, "hydrogen_bonds_ang": [{"adsorbate O–H···O": 1.5}], "height_of_its_lowest_O_over_the_outermost_O_ang": 0.68, "its_most_changed_bonds_free_and_adsorbed_ang": {"C–O": [[1.356, 1.287], [1.204, 1.263]], "O–H": [[0.968, 1.037]], "C–C": [[1.517, 1.538], [1.502, 1.484]]}, "largest_move_in_the_slab_but_for_H_ang": {"O": 0.13}, "shortest_distance_to_its_periodic_images_ang": 7.19}, "parts_of_the_energy_eV": {"straining_the_slab": 0.15, "straining_the_adsorbate": 0.38, "joining_the_two_in_those_shapes": -2.07}, "rVV10's_term_within_the_whole_eV": -0.43, "bader_charges_e": {"net_on_the_adsorbate's_atoms": 0.02, "at_its_closest_bonds_before_and_after": {"surface Mo (which had 1 O among its neighbours)": [0.37, 0.53], "adsorbate O (which had bonds to 1 C)": [-1.23, -1.29], "surface Mo (which had 2 O among its neighbours)": [0.62, 0.77]}}, "dipole_of_the_free_adsorbate_debye": 1.65, "work_function_clean_and_covered_eV": [5.17, 4.19], "d_band_centre_of_the_clean_site_from_the_fermi_level_eV": {"Mo": -0.37}, "structure": {"about": "In Å, from the slab's nearest atom, with z along the outward normal.", "cell_ang": [[10.891, 0.0, 0.0], [-3.63, 10.268, 0.0], [0.0, 0.0, 29.0]], "adsorbate": ["C -3.99 1.46 2.73", "C -3.59 -0.02 2.71", "C -2.46 -0.22 1.78", "O -2.66 -0.64 0.60", "O -1.28 0.11 2.17", "H -4.82 1.61 3.43", "H -3.15 2.09 3.04", "H -4.33 1.79 1.75", "H -3.28 -0.34 3.71", "H -4.43 -0.64 2.38", "H -0.63 0.07 1.36"], "nearest_atoms_of_the_slab": ["O 0.00 0.00 0.00", "Mo -1.47 -0.90 -1.21", "Mo -4.09 -0.93 -1.19", "O -5.53 0.00 -0.08", "O -4.62 -2.61 -0.09", "O -0.97 2.54 -0.09", "O -6.43 2.56 -0.09", "Mo -5.01 1.63 -1.23", "Mo -2.40 1.78 -1.32", "Mo 0.45 1.61 -1.22", "O 0.85 -2.58 -0.08", "Mo 1.37 -0.95 -1.20", "Mo -3.20 -3.53 -1.22"]}}, "as_the_other_functionals_relaxed_it": {"rev-vdW-DF2": {"lattice_longer_by_percent": 0.1, "bond_from_its_O_to_Mo_ang": 2.18}, "vdW-DF2": {"lattice_longer_by_percent": 2.7, "bond_from_its_O_to_Mo_ang": 2.28}}, "orbital_levels_from_the_vacuum_eV": {"about": "An empty level within 1.2 eV of the vacuum is left out.", "r²SCAN+rVV10": {"free_adsorbate": {"highest_filled": -6.78}}}, "runs_below": "They are those on the slab with its adsorbate, and any that ran out of memory. The references' had like inputs, and are left out with their warnings. The first steps were stopped after six on purpose, which the DFT code can call a failure.", "run_times": ["relaxations with a learned potential, and not DFT (83 atoms): 36 s on one shared H100.", "search for poses with the learned potential PET-MAD-S 1.6.0 and D3 (83 atoms): 1,302 s on 16 vCPUs (AMD EPYC).", "r²SCAN+rVV10 first steps from several poses in the DFT code, 3 runs (83 atoms): 1,328 to 2,710 s each on 8 vCPUs (AMD EPYC).", "r²SCAN+rVV10 relaxation, 4 runs (83 atoms): 843 to 1,450 s each on 8 vCPUs (AMD EPYC).", "r²SCAN+rVV10 single point, 2 runs (83 atoms): 264 to 433 s each on 16 vCPUs (AMD EPYC).", "run in the DFT code that needed more memory, 2 runs: 323 to 353 s each on 8 vCPUs (AMD EPYC).", "rev-vdW-DF2 relaxation (83 atoms): 801 s on 8 vCPUs (AMD EPYC).", "rev-vdW-DF2 single point (83 atoms): 78 s on 16 vCPUs (AMD EPYC).", "vdW-DF2 relaxation (83 atoms): 782 s on 16 vCPUs (AMD EPYC).", "vdW-DF2 single point (83 atoms): 91 s on 16 vCPUs (AMD EPYC)."]}